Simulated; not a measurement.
{"formula": "PrAlO3", "space_group": "R-3c", "property": "the elastic constants, and the bulk, shear and Young's moduli", "method": {"name": "small strains, starting from the crystal as relaxed in rVV10", "program": "VASP 6.6.1", "run_in": "rVV10", "as_run": ["VASP strained the relaxed crystal, in rVV10."], "in_general": "The cell is strained slightly along each independent direction, its atoms are relaxed, and the elastic constants are read from the stresses, in the ground state's own method and magnetic order. The moduli are Hill's means for a dense polycrystal at 0 K. They say how a perfect crystal gives at first, and nothing of when it yields or breaks. Our DFT code, VASP or ABINIT gives the forces and stresses, and our own scripts fit the constants to them. Outside our DFT code they also relax the atoms, and they correct VASP's stress for its cutoff.", "caveats": ["Our PAW files hold the 4f electrons of Pr in the core, as those of a trivalent ion, so its 4f moments and levels are left out unless a method treats that shell by name."]}, "notes": ["VASP strained the relaxed crystal, in rVV10."], "structure": {"cell": {"a": 5.42, "c": 13.132}, "sites": [["Pr", "6a", 0, 0, 0.25], ["Al", "6b", 0, 0, 0], ["O", "18e", 0.4546, 0, 0.25]], "relaxed_in": "rVV10", "starting_structure": "a calculated one from the Materials Project"}, "values": {"bulk_modulus_in_GPa": 186, "shear_modulus_in_GPa": 115, "Young's_modulus_in_GPa": 285}, "notes_on_the_results": {"notes": ["Elastic constants in GPa (atoms relaxed under strains of about 1%, x along a and y in the plane of a and b): C₁₁ = 341, C₁₂ = 121, C₁₃ = 89.3, C₃₃ = 390, C₄₄ = 114, C₁₄ = 30.8.", "A polycrystal, by Hill's mean: bulk modulus 186 GPa, shear modulus 115 GPa, Young's modulus 285 GPa, Poisson's ratio 0.24."]}, "run_times": {"this_calculation": ["The learned potential PET-OMat, finite-difference Hessian to precondition DFT's relaxation, 5 runs (10 atoms): 10 to 13 s each on 4 vCPUs (AMD EPYC), summing to 58 s.", "VASP, rVV10 relaxation in a fixed cell for the elastic constants, 5 runs (10 atoms, 196 k-points): from 64 s (2 steps) to 4.3 min (5 steps) on 16 vCPUs, summing to 14 min.", "Together these used 3.8 vCPU-hours."]}}